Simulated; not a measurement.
{"formula": "GdNi", "space_group": "Cmcm", "property": "relaxed structure and ground state", "method": {"name": "PBE", "program": "VASP 6.6.1", "in_general": "The crystal is relaxed with density functional theory in VASP, a plane-wave PAW code, using PBE, a GGA functional, with spin. DFT starts from a learned potential's guess (PET-MAD or PET-OMat) where that lies near the starting structure, and from the starting structure too where the guess goes far. A few collinear magnetic orders are tried wherever a moment survives, and the relaxation keeps the starting symmetry unless such an order lowers it. All this is at 0 K, for perfectly ordered crystals, without zero-point energy, spin–orbit coupling, a Hubbard U or long-range dispersion forces. VASP gives the energies, forces and stresses, and our own optimiser moves the atoms and the cell, with the stress corrected for the finite cutoff."}, "values": {"volume_Å3_per_atom": 20.69, "density_g_per_cm3": 8.67, "formation_energy_eV_per_atom": -0.412, "band_gap_eV": 0.0, "magnetic_order": "antiferromagnetic", "net_spin_moment_μB_per_formula_unit": 0.0, "largest_atomic_spin_moment_μB": 6.97}, "structure": {"cell": {"a": 3.774, "b": 10.392, "c": 4.22}, "sites": [["Gd", "4c", 0, 0.1385, 0.25], ["Ni", "4c", 0, 0.4277, 0.25]], "relaxed_in": "PBE", "starting_structure": "a measured one from the Crystallography Open Database", "before_relaxation": {"space_group": "Cmcm", "cell": {"a": 3.778, "b": 10.365, "c": 4.221}, "sites": [["Gd", "4c", 0, 0.14, 0.25], ["Ni", "4c", 0, 0.428, 0.25]]}}, "measured": ["Measured at an unlisted temperature: a = 3.778 Å, b = 10.365 Å and c = 4.221 Å (Blanco et al., Journal of Physics: Condensed Matter 4, 8233, 1992; COD 1539780). The relaxed volume is 0.1% larger. In the measured cell, the relaxed fractional coordinates put every atom within 0.02 Å of its measured place."], "notes_on_the_results": {"notes": ["Relaxed GdNi: space group Cmcm, 4 atoms in the primitive cell, 20.69 Å³ per atom, 8.67 g/cm³", "Neighbours: Gd has 7 Ni (2 at 2.89, 4 at 2.91 and 1 at 3.01 Å) and 8 Gd (2 at 3.57, 4 at 3.66 and 2 at 3.77 Å). Ni has 2 Ni at 2.59 Å (109° apart) and 7 Gd (2 at 2.89, 4 at 2.91 and 1 at 3.01 Å).", "Formation energy: −0.412 eV per atom, from hcp Gd (space group P6_3/mmc, antiferromagnetic in PBE, unlike the real metal) and ferromagnetic fcc Ni (space group Fm-3m).", "Magnetism: undecided, since the lowest states are too close to rank with confidence. One has a net moment of 7.2 μB per formula unit, and the results here are for another, which is antiferromagnetic, with no net moment. Spins are opposed in all of the Gd–Gd pairs at 3.57 Å and in half at 3.66 Å. The spins form (110) layers 1.0 to 2.6 Å apart, two up and two down. The moments within atomic spheres, whose radii are about 0.4 of each atom's shortest bond and so grow with it, are Gd ±6.97, Ni ±0.03 μB.", "This is the lowest state found from nine collinear starts. On the structure relaxed from parallel spins, rougher runs with fewer k-points give the states these energies in meV per Gd, by the share of Gd–Gd pairs that are opposed: this order (all at 3.56 Å, half at 3.65 Å and all at 3.79 Å), −3.5; half at 3.56 Å, half at 3.65 Å and all at 3.79 Å, −0.9; parallel, 0; half at 3.56 Å, half at 3.65 Å and none at 3.79 Å, +2.9. With each relaxed and with the full k-points, this state lies 3.5 meV per Gd below parallel spins. The list leaves out further states, from +4.3 up.", "Band gap (PBE): none, so it is a metal. The density of states at the Fermi level, averaged over about 0.1 eV, is 0.77 per eV per atom."]}, "run_times": {"this_calculation": ["VASP, PBE single point, 13 runs (spin-polarised): from 25 s (4 atoms, 75 k-points, light settings) to 32 min (8 atoms, 720 k-points) on 16 vCPUs, summing to 70 min.", "The learned potential PET-OMat, finite-difference Hessian to precondition DFT's relaxation, 3 runs: from 7 s (4 atoms) to 9 s (8 atoms) on 4 vCPUs (Intel Xeon), summing to 24 s.", "VASP, PBE relaxation, 3 runs (spin-polarised, 3 steps): from 4.5 min (4 atoms, 240 k-points) to 64 min (8 atoms, 720 k-points) on 16 vCPUs, summing to 94 min.", "VASP, PBE single point with band energies (8 atoms, 720 k-points, bands at 216 k-points, spin-polarised): 49 min on 16 vCPUs (Intel Xeon).", "Together these used 57 vCPU-hours."]}}